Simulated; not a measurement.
{"formula": "Li6Nb2O7", "space_group": "P-1", "property": "surface energy and band edges", "of": {"face": "(0 0 1)", "termination": "Li, with O at 0.51 Å beneath it as cut"}, "method": {"name": "r²SCAN on a slab, with HSE06 for the band edges that are marked so", "program": "dft", "known_error": "In our tests on ten faces, ionisation energies were on average 0.4 eV off in HSE06 and 0.8 in r²SCAN, and up to 1.1 and 1.7 too low (MgO), and seven faces' affinities 0.3 and 0.4 eV off on average, and up to 0.9 and 1.2; the surface energy is untested."}, "notes": ["The cut breaks 22.8 Li–O (1.95 to 2.27 Å) bonds per nm², for the two new faces together.", "The slab is bare and stoichiometric. A learned potential (PET-OMat) chose its cut and starting positions, from which r²SCAN relaxed it, with its middle held. A reconstruction may have been missed."], "caution": "Some of these results are doubtful; see the notes after them.", "structure": {"cell": {"a": 5.154, "b": 5.253, "c": 5.937, "alpha": 85.35, "beta": 70.21, "gamma": 76.77}, "sites": [["Li", "2i", 0.2507, 0.5789, 0.4518], ["Li", "2i", 0.2565, 0.1155, 0.1548], ["Li", "2i", 0.3135, 0.1348, 0.688], ["Nb", "2i", 0.2732, 0.6286, 0.9397], ["O", "1a", 0, 0, 0], ["O", "2i", 0.0015, 0.4837, 0.2298], ["O", "2i", 0.4698, 0.7561, 0.1458], ["O", "2i", 0.4877, 0.7522, 0.6389]], "relaxed_in": "r²SCAN", "starting_structure": "a calculated one from the Open Quantum Materials Database", "slab": {"atoms": 45, "thickness_A": 16.8, "surface_cell": {"a": 5.15, "b": 5.25, "gamma": 76.8}}}, "values": {"surface_energy_J_per_m2": 0.63, "ionisation_energy_eV": 1.7, "electron_affinity_eV": 1.26, "ionisation_energy_hse06_eV": 2.21, "electron_affinity_hse06_eV": 0.93, "gap_at_face_eV": 0.43, "tensile_surface_stress_averaged_over_directions_N_per_m": 0.5, "outer_atoms_move_out_from_slab_middle_A": {"Li": -0.21}}, "ground_state": {"method": "r²SCAN", "program": "dft", "energy_above_hull_meV_per_atom": 66, "magnetic_order": "none"}, "notes_on_the_results": {"notes": ["The ionisation energy lies outside the usual range, so it may be wrong.", "The remaining notes are on the crystal's structure and ground state.", "In r²SCAN, a gap as narrow as this crystal's is often half the real one, or less."]}, "run_times": {"this_property": ["The learned potential PET-OMat, first guess at the structure, which DFT may not use (15 atoms): 12 s on 4 vCPUs (AMD EPYC).", "The learned potential PET-OMat, screening and relaxations of candidate slabs, 3 runs (at most 128 atoms): from 50 s (1 face) to 14 min (22 faces) on 16 vCPUs (AMD EPYC), summing to 16 min.", "r²SCAN relaxation in a fixed cell, 4 runs (cell with vacuum): from 9 s (30 atoms, 25 k-points, 7 steps) to 59 s (75 atoms, 24 k-points, 6 steps) on 16 vCPUs (AMD EPYC), summing to 2.3 min.", "r²SCAN relaxation in a fixed cell (75 atoms, 21 k-points, cell with vacuum, 7 steps): 5 s on one H100 GPU.", "r²SCAN single point, 2 runs: 36 s (30 atoms, 36 k-points, cell with vacuum) and 48 s (15 atoms, 252 k-points) on 4 vCPUs (Intel Xeon).", "r²SCAN single point, 4 runs: from 19 s (15 atoms, 1,620 k-points) to 73 s (75 atoms, 54 k-points, cell with vacuum) on 16 vCPUs, summing to 3.0 min.", "r²SCAN relaxation in a fixed cell, 3 runs (cell with vacuum): from 27 s (45 atoms, 25 k-points, 7 steps) to 3.5 min (120 atoms, 24 k-points, 7 steps) on 16 vCPUs (AMD EPYC), summing to 6.2 min.", "r²SCAN single point, 6 runs (cell with vacuum): from 9 s (30 atoms, 16 k-points) to 3.0 min (120 atoms, 54 k-points) on 16 vCPUs (AMD EPYC), summing to 6.6 min.", "r²SCAN single point with band energies, 2 runs: 9 s (15 atoms, 144 k-points, bands at 1 k-point) and 32 s (45 atoms, 36 k-points, bands at 38 k-points, cell with vacuum) on 16 vCPUs (AMD EPYC).", "r²SCAN single point with band energies (15 atoms, 120 k-points, bands at 1 k-point): 10 s on 4 vCPUs (AMD EPYC).", "HSE06 single point with band energies (15 atoms, 120 k-points, bands at 3 k-points): 17 s on 16 vCPUs (AMD EPYC).", "HSE06 single point, 3 runs (cell with vacuum): from 33 s (30 atoms, 16 k-points) to 3.1 min (75 atoms, 8 k-points) on 16 vCPUs (AMD EPYC), summing to 6.6 min.", "Together these used 11 vCPU-hours and 5 s of an H100.", "These runs were for 3 cuts of its faces together."]}}